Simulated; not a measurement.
{"formula": "Y2C", "space_group": "Cmcm", "property": "electric field gradients and quadrupole couplings", "method": {"name": "r²SCAN", "program": "dft", "known_error": "These runs use the DFT code's usual PAW data, as the ground state did."}, "notes": ["The gradients are for atoms at rest. Vzz is the tensor's principal value of largest size. A site's number counts its element's sites in the structure's order.", "The gradients are those of the magnetic state, whose order, uneven filling of the orbitals or slight distortion can give a site a gradient or an asymmetry that the structure's symmetry forbids. Where it makes a site's atoms differ, the largest is given.", "The remaining notes are on the crystal's structure and ground state.", "r²SCAN can give a metal moments that are too large, or that the real one lacks, and can choose the wrong order."], "caution": "Some of these results are doubtful; see the notes after them.", "values": {"sites": {"Y1": {"Vzz_1e21_V_per_m2": 10.7, "asymmetry": 0.08}, "Y2": {"Vzz_1e21_V_per_m2": -8.6, "asymmetry": 0.12}, "C": {"Vzz_1e21_V_per_m2": 0.92, "asymmetry": 0.52, "Vzz_axis": "along c (towards a neighbouring Y)"}}}, "structure": {"cell": {"a": 3.572, "b": 15.439, "c": 5.138}, "sites": [["Y", "4c", 0, 0.0828, 0.25], ["Y", "4c", 0, 0.3, 0.25], ["C", "4c", 0, 0.6871, 0.25]], "relaxed_in": "r²SCAN", "starting_structure": "a calculated one from the Alexandria database"}, "ground_state": {"method": "r²SCAN", "program": "dft", "energy_above_hull_meV_per_atom": 84, "magnetic_order": "ferromagnetic", "kind_of_order_is_decided_in_this_method": false}, "notes_on_the_results": {"notes": ["At Y1 and Y2, a coarser mesh of k-points may change the gradient by up to a quarter, or by 0.04 × 10²¹ V/m² where it is small.", "The remaining notes are on the crystal's structure and ground state.", "The crystal lies 84 meV per atom above another structure of this formula, a measured one (COD 1531888) in space group R-3m."]}, "run_times": {"this_property": ["r²SCAN single point with electric field gradients (6 atoms, 2,880 k-points, spin-polarised): 44 s on 16 vCPUs (Intel Xeon).", "r²SCAN single point with electric field gradients on a coarser k-mesh as a check (6 atoms, 1,512 k-points, spin-polarised): 2.8 min on 4 vCPUs (Intel Xeon).", "Together these used 23 vCPU-minutes."]}}